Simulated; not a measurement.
{"formula": "CsRb4CuO2Se", "space_group": "P4/mmm", "property": "spin–orbit splittings at the band edges", "method": {"name": "r²SCAN with spin–orbit coupling", "program": "dft", "known_error": "In our tests on 11 semiconductors with no atom heavier than tellurium, r²SCAN's split-off energies were typically 5% under the measured ones (in Carrier and Wei, arXiv:cond-mat/0403409), while its gaps are usually too narrow, and its spin splittings have had only one test against measurement (Sakano et al., arXiv:1205.3005)."}, "notes": ["The bands, and so the gap, were made self-consistent with spin–orbit coupling, with no atom moved.", "The crystal has an inversion, which with time reversal keeps every level twofold, so no band's spins are split.", "The remaining notes are on the crystal's structure and ground state.", "r²SCAN binds monovalent Cu in oxides too weakly against divalent Cu and the metal, by about 0.1 eV for each Cu atom in our test against measurement. So it makes Cu₂O unstable against CuO and Cu, though the real one is stable.", "r²SCAN+rVV10 puts Cu's and Ag's filled d levels too high, so such a compound's gap is typically 0.6 to 1.1 eV too narrow, and can close."], "structure": {"cell": {"a": 5.523, "c": 9.311}, "sites": [["Cs", "1a", 0, 0, 0], ["Rb", "4i", 0, 0.5, 0.2612], ["Cu", "1b", 0, 0, 0.5], ["O", "2g", 0, 0, 0.309], ["Se", "1c", 0.5, 0.5, 0]], "relaxed_in": "r²SCAN+rVV10", "starting_structure": "a calculated one from the Open Quantum Materials Database"}, "values": {"r²SCAN_gap_without_the_coupling_eV": 1.2, "r²SCAN_gap_with_the_coupling_eV": 1.17, "valence_top_at": "Z", "conduction_bottom_at": "Γ", "valence_spin_splitting_meV": 0, "valence_spin_splitting_coefficient_α_eV_Å": 0, "conduction_spin_splitting_meV": 0, "conduction_spin_splitting_coefficient_α_eV_Å": 0}, "ground_state": {"method": "r²SCAN+rVV10", "program": "dft", "energy_above_hull_meV_per_atom": 5, "magnetic_order": "none"}, "notes_on_the_results": {"notes": ["Without the coupling, neither edge is a threefold level that lies clear of the other bands, so no split-off energy is given."]}, "run_times": {"this_property": ["r²SCAN single point, 2 runs (9 atoms): 5 s (36 k-points) and 12 s (128 k-points) on 4 vCPUs (Intel Xeon).", "r²SCAN single point with band energies, 2 runs (9 atoms, 36 k-points): 8 s (bands at 18 k-points) and 11 s (bands at 43 k-points) on 4 vCPUs (Intel Xeon).", "r²SCAN+SOC single point with band energies (9 atoms, 36 k-points, with a search for the band edges over many further k-points): 6 s on 16 vCPUs (AMD EPYC).", "Together these used 4.0 vCPU-minutes."]}}